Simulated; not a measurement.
{"formula": "K2PmBiSe4", "space_group": "P2/m", "property": "relaxed structure and formation energy", "method": {"name": "r²SCAN+rVV10", "program": "Our DFT code, and our DFT code for spin–orbit coupling"}, "notes": ["A learned potential took the relaxation's first steps, and DFT finished it. No distortion of lower symmetry was looked for, except any that an order of spins or orbitals brings, so the crystal may be unstable against one.", "The values with spin–orbit coupling rest on a further run, with no atom moved. All the others leave it out. In our tests on four compounds of Pb, formation energies lay 0.12 eV per atom below measured enthalpies on average without the coupling, and 0.03 below with it.", "The hull is built from a list of measured and predicted phases of these elements, in the same method. Most of those were relaxed by a learned potential and then loosely by DFT, which in a few left the potential's cell as it was.", "The density takes Pm's mass number as 145.", "A label such as K1 counts that element's sites, in the structure's order.", "The formation energy is relative to bcc K, double hcp Pm, rhombohedral Bi and trigonal Se.", "Our list of phases has no other structure of this formula, so none was compared.", "Pm is calculated as trivalent, with its 4f electrons held in the core, so their moment and levels are left out. Its PAW file is pslibrary's, regenerated with an added f projector that was set by agreement with VASP.", "Promethium has no stable isotope, so this crystal is radioactive.", "Without spin–orbit coupling, the gap in r²SCAN+rVV10 of a compound of Pb, Bi or Po can be far wider than the real one, as it is in PbTe and Bi₂Te₃.", "With spin–orbit coupling a gap in r²SCAN+rVV10 is usually too narrow, so it needn't be nearer the real one than the gap without."], "structure": {"cell": {"a": 7.419, "b": 4.27, "c": 7.968, "beta": 107.97}, "sites": [["K", "1a", 0, 0, 0], ["K", "1e", 0.5, 0.5, 0], ["Pm", "1f", 0, 0.5, 0.5], ["Bi", "1g", 0.5, 0, 0.5], ["Se", "2m", 0.2372, 0, 0.7135], ["Se", "2n", 0.2608, 0.5, 0.2851]], "relaxed_in": "r²SCAN+rVV10", "before_relaxation": {"source": "a calculated one from the Alexandria database", "space_group": "P2/m", "cell": {"a": 7.498, "b": 4.321, "c": 8.106, "beta": 107.89}, "sites": [["K", "1a", 0, 0, 0], ["K", "1e", 0.5, 0.5, 0], ["Pm", "1f", 0, 0.5, 0.5], ["Bi", "1g", 0.5, 0, 0.5], ["Se", "2m", 0.2357, 0, 0.7101], ["Se", "2n", 0.2613, 0.5, 0.2884]]}}, "values": {"formation_energy_eV_per_atom": -1.485, "energy_above_hull_meV_per_atom": 1, "band_gap_eV": 2.22, "gap_is_direct": false, "least_direct_gap_eV": 2.24, "density_g_per_cm3": 5.17, "volume_Å3_per_atom": 30.01, "magnetic_order_without_4f_moments": "none", "formation_energy_with_spin_orbit_eV_per_atom": -1.445, "band_gap_with_spin_orbit_eV": 1.72, "least_direct_gap_with_spin_orbit_eV": 1.72, "dimensions_of_bonding": 3, "is_polar": false, "nearest_neighbours_Å": {"Pm–Se": 2.95, "Bi–Se": 2.96, "K–Se": 3.28}, "neighbours": {"K1": "6 Se at 3.28 Å [KSe₆ octahedron, angles 81 to 99°]", "K2": "6 Se at 3.29 Å [KSe₆ octahedron, angles 81 to 99°]", "Pm": "6 Se at 2.95 Å [PmSe₆ octahedron]", "Bi": "6 Se at 2.96 Å [BiSe₆ octahedron]", "Se1": "2 Pm at 2.95 Å, 1 Bi at 2.96 Å and 3 K (1 at 3.28 and 2 at 3.29 Å)", "Se2": "1 Pm at 2.95 Å, 2 Bi at 2.96 Å and 3 K (2 at 3.28 and 1 at 3.29 Å)"}, "lowest_mixture_of_other_formulas": [{"formula": "KBiSe2", "space_group": "R-3m", "share_of_atoms": 0.5, "formation_energy_eV_per_atom": -0.928}, {"formula": "KPmSe2", "space_group": "R-3m", "share_of_atoms": 0.5, "formation_energy_eV_per_atom": -2.043, "structure_is_by_analogy": true}], "energy_above_that_mixture_meV_per_atom": 1}, "notes_on_the_results": {"notes": ["Through its 6 Se, Pm shares edges with 2 Pm and 4 Bi. Through its 6 Se, Bi shares edges with 4 Pm and 2 Bi. That count leaves out K.", "Formation energies here have false steps from one lanthanide to the next. The energy above the hull mostly cancels these steps. These calculations overstate the lanthanides' contraction. In our r²SCAN tests against measured cells, insulators' volumes were typically 2% too large with Pr or Nd and 1 to 2% too small with Dy to Tm, against 0.5% too large with Y, La or Lu.", "No moments survive from a start with parallel spins.", "The band gap is indirect, from the zone-boundary point k = (0, 0.5, 0) to the zone-boundary point k = (0, 0, 0.5). The least direct gap lies at the zone-boundary point k = (0.5, 0, 0). Here k is in the reciprocal axes of the conventional cell.", "The earlier builds can't add it with PAW files that hold 4f electrons in the core. The two runs' gaps are 1.72 eV with the coupling and 2.22 eV without it, and the gap that is given adds that change to the ground state's own."], "on_the_method": {"known_error": "On compounds with a large volume per atom in our tests, it missed measured formation enthalpies by 0.06 eV per atom and volumes by 1.7% on average. Its competing phases and elements may have used any of our builds. Put on one zero, their energies agreed within 0.13 meV per atom in nine of ten, but about one magnetic run in fifty ended in another state."}}, "run_times": {"relaxation_and_ground_state": ["The learned potential PET-OMat, first guess at the structure, which DFT may not use (8 atoms): 9 s on 4 vCPUs (AMD EPYC).", "Our DFT code, r²SCAN+rVV10 single point, 2 runs (8 atoms): 10 s (36 k-points, spin-polarised) and 16 s (168 k-points) on 4 vCPUs (Intel Xeon).", "Our DFT code, r²SCAN+rVV10 relaxation (8 atoms, 36 k-points, 5 steps): 22 s on 4 vCPUs (Intel Xeon).", "Our DFT code, r²SCAN+rVV10 single point with band energies (8 atoms, 36 k-points, bands at 110 k-points): 17 s on 16 vCPUs (Intel Xeon).", "Our DFT code, r²SCAN+rVV10 single point with band energies (8 atoms, 36 k-points, bands at 43 k-points): 21 s on 4 vCPUs (Intel Xeon).", "Our DFT code, r²SCAN+rVV10 single point with band energies (8 atoms, 32 k-points, bands at 12 k-points): 17 s on 4 vCPUs (Intel Xeon).", "Our DFT code, r²SCAN+rVV10+SOC single point with band energies (8 atoms, 32 k-points, bands at 12 k-points, with a search for the band edges over many further k-points): 2.5 min on 4 vCPUs (Intel Xeon).", "Together these used 21 vCPU-minutes."]}}